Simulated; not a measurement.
{"formula": "TlCuMnS2", "space_group": "I-4m2", "property": "magnetic ground state among collinear orders", "method": {"name": "r²SCAN", "program": "dft", "known_error": "On insulators without a U in our tests, it told rightly whether a magnet has a net moment or is an antiferromagnet in 124 of 135, missed measured ordered moments by 0.4 μB on average, and gave an order to 9 of 22 that really have none. Its competing phases and elements may have used any of our builds. Put on one zero, their energies agreed within 0.13 meV per atom in nine of ten, but about one magnetic run in fifty ended in another state."}, "notes": ["The moments are spins alone, and a site's is that within a sphere whose radius is about 0.4 of its atom's shortest bond.", "The values with spin–orbit coupling rest on a further run, with no atom moved and the spins started along c. All the others leave it out.", "With spin–orbit coupling a gap in r²SCAN is usually too narrow, so it needn't be nearer the real one than the gap without."], "caution": "Some of these results are doubtful; see the notes after them.", "values": {"magnetic_order": "antiferromagnetic", "kind_of_order_is_decided_in_this_method": true, "net_moment_μB_per_formula_unit": 0.0, "site_moments_μB": {"Mn": [3.92, -3.92]}, "with_spin_orbit": {"sizes_of_spin_moments_μB": {"Mn": 3.92}}, "without_it_on_the_same_k_points": {"sizes_of_spin_moments_μB": {"Mn": 3.92}}, "list_of_orders": [{"order": "the ground state's order (spins opposed in all of the Mn–Mn pairs at 3.95 Å and half at 7.26 Å)", "energy_meV_per_magnetic_atom": -166}, {"order": "spins opposed in half of the Mn–Mn pairs at 3.95 Å and half at 7.26 Å", "energy_meV_per_magnetic_atom": -86}, {"order": "spins opposed in none of the Mn–Mn pairs at 3.95 Å and all at 7.26 Å", "energy_meV_per_magnetic_atom": -6.0}, {"order": "parallel spins", "energy_meV_per_magnetic_atom": 0}]}, "structure": {"cell": {"a": 3.934, "c": 13.306}, "sites": [["Tl", "2a", 0, 0, 0], ["Cu", "2c", 0, 0.5, 0.25], ["Mn", "2d", 0, 0.5, 0.75], ["S", "4e", 0, 0, 0.3519]], "relaxed_in": "r²SCAN", "starting_structure": "a calculated one, made by putting other elements into a structure from the Materials Project or the Crystallography Open Database and relaxing it with the learned potential PET-OMat"}, "ground_state": {"method": "r²SCAN", "program": "dft", "energy_above_hull_meV_per_atom": 0}, "notes_on_the_results": {"notes": ["By their coarse meshes of k-points, the list's energies can be several meV off.", "Spins are opposed in all of the Mn–Mn pairs at 3.93 Å and in none at 5.56 Å. The spins form alternating (110) layers, 2.8 Å apart.", "This is the lowest state found from four collinear starts. The list's distances and energies, per Mn, are from rougher runs with fewer k-points, on the structure relaxed from parallel spins. With the two compared states relaxed and with the full k-points, this state lies 177 meV per Mn below parallel spins.", "Without a U, the gap in r²SCAN of a compound with moments on an open d shell can be several times too narrow."]}}